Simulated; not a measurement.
{"formula": "SnS2", "space_group": "P6_3mc", "property": "point defect", "of": {"defect": "N on S's site", "site": ["S", "2b", "1/3", "2/3", 0.3774]}, "method": {"name": "HSE06 supercell at one k-point, with the atoms held where r²SCAN+rVV10 left them after a search in PBEsol, and corrected for its size", "program": "VASP 6.6.1, with our DFT code for the band gap and the permittivities, and pydefect 0.10.1 for the correction", "known_error": "Only two deep acceptors' levels were checked, which were 0.06 and 0.13 eV deeper than measured."}, "notes": ["Charges from +3 to −1 were calculated, in a supercell of 54 atoms whose images lie 11.0 Å apart. There, at one mean-value k-point, away from Γ, VASP relaxed 17 defect structures with PBEsol, and then, with r²SCAN+rVV10, the best at each charge that the defect held. A relaxation stops, often at its first step in the second functional, once it is predicted to gain under 4 meV more in the first or 8 meV in the second, and that gain is counted. One that runs out of steps may have up to 50 meV left. The size correction (after Kumagai and Oba) uses a static permittivity of 5.5 to 16.8 by axis. Of two sites it is on the one that is lowest at a charge of −1, by 0.00 eV in PBEsol. Its other charges were started only there, and on another site its levels may differ.", "The remaining notes are on the crystal's structure and ground state.", "The gap in r²SCAN+rVV10 is typically 20 to 30% too narrow, by our tests."], "caution": "Some of these results are doubtful; see the notes after them.", "structure": {"cell": {"a": 3.661, "c": 11.943}, "sites": [["Sn", "2b", "1/3", "2/3", 0], ["S", "2a", 0, 0, 0.1227], ["S", "2b", "1/3", "2/3", 0.3774]], "relaxed_in": "r²SCAN+rVV10", "starting_structure": "a calculated one from the Materials Project"}, "values": {"host_band_gap_eV": 2.15, "stable_charges": [3, 1, 0, -1], "transition_levels": [{"charges": "+3/+1", "above_valence_band_eV": 0.78, "below_conduction_band_eV": 1.37}, {"charges": "+1/0", "above_valence_band_eV": 1.18, "below_conduction_band_eV": 0.98}, {"charges": "0/-1", "above_valence_band_eV": 1.36, "below_conduction_band_eV": 0.79}]}, "ground_state": {"method": "r²SCAN+rVV10", "program": "our DFT code", "energy_above_hull_meV_per_atom": 0, "magnetic_order": "none"}, "notes_on_the_results": {"notes": ["VASP then ran HSE06 on five of the defect's structures and on the perfect cell, with the atoms held. Those are the states that were stable in r²SCAN or might become so, and the hybrid hasn't tested any other charge. The valence-band top is the perfect cell's highest level, moved by r²SCAN's step from its k-point to the true top, and the gap of 2.2 eV is HSE06's by our DFT code. These values leave out spin–orbit coupling, which hardly changes the ground state's gap.", "As the Fermi level rises through the gap, the defect's charge goes from +3 to +1, then 0, then −1. (+3/+1) lies 0.78 eV above the valence-band top and 1.37 eV below the conduction-band bottom. It takes more than one electron at once (negative U), and there the charge +2 lies 0.35 eV higher. (+1/0) lies 1.18 eV above the valence-band top and 0.98 eV below the conduction-band bottom. (0/−1) lies 1.36 eV above the valence-band top and 0.79 eV below the conduction-band bottom.", "Counting from the valence-band top, the study from r²SCAN+rVV10's energies, in the same gap, has (+3/+1) at 0.78 eV; (+1/0) at 0.96 eV; (0/−1) at 1.37 eV.", "At a charge of −1, it has 3 Sn at 2.12 Å, where S had 3 Sn at 2.57 Å, and lies 0.6 Å off the site. At a charge of 0, with one unpaired electron and 77% of the atoms' spin on one N, it has 3 Sn at 2.20 Å, where S had 3 Sn at 2.57 Å, and lies 0.7 Å off the site. At a charge of +1, it has 1 S at 1.68 Å and 2 Sn at 2.11 Å, where S had 3 Sn at 2.57 Å (of which 1 Sn is now 3.50 Å away), and lies 2.5 Å off the site. At a charge of +3, it has 1 S at 1.65 Å and 2 Sn at 2.18 to 2.23 Å, where S had 3 Sn at 2.57 Å (of which 1 Sn is now 4.22 Å away), and lies 3.1 Å off the site, and one S atom has moved 1.2 Å away from the defect's site.", "At a charge of +1 and +3 it has moved so far that it is really an interstitial beside a vacancy. Only the nearest neighbours are listed, so longer bonds may be left out.", "The charge 0 is stable by only 0.09 eV, which is within this method's error, so it may not be stable at all."]}, "run_times": {"this_property": ["Our DFT code, r²SCAN single point, 2 runs (6 atoms): 9 s (98 k-points) and 13 s (400 k-points) on 4 vCPUs (Intel Xeon).", "Our DFT code, r²SCAN single point with band energies, 4 runs (6 atoms): from 7 s (192 k-points, bands at 4 k-points) to 19 s (98 k-points, bands at 64 k-points) on 4 vCPUs, summing to 45 s.", "Our DFT code, HSE06 single point with band energies (6 atoms, 98 k-points, bands at 4 k-points): 38 s on 16 vCPUs (AMD EPYC).", "Our DFT code, r²SCAN DFPT Γ-point phonons, permittivity and Born charges with their ground state (6 atoms, 192 k-points, further k-points of its own for the field's response): 18 s on 16 vCPUs (AMD EPYC).", "pydefect, finite-size charge corrections, 22 runs: 2 to 4 s each on 4 vCPUs, summing to 61 s.", "Its runs, timed or not, include those on the perfect crystal, and the semilocal search for the defect's structures."]}}